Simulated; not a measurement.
{"formula": "MgCdGe2O6", "space_group": "C2/c", "property": "spin–orbit splittings at the band edges", "method": {"name": "r²SCAN with spin–orbit coupling", "program": "dft", "known_error": "In our tests on 11 semiconductors with no atom heavier than tellurium, r²SCAN's split-off energies were typically 5% under the measured ones (in Carrier and Wei, arXiv:cond-mat/0403409), while its gaps are usually too narrow, and its spin splittings have had only one test against measurement (Sakano et al., arXiv:1205.3005)."}, "notes": ["The bands, and so the gap, were made self-consistent with spin–orbit coupling, with no atom moved.", "The crystal has an inversion, which with time reversal keeps every level twofold, so no band's spins are split.", "Coordinates of k are in the reciprocal axes of the conventional cell.", "The remaining notes are on the crystal's structure and ground state.", "The gap in r²SCAN is typically 20 to 30% too narrow, by our tests."], "structure": {"cell": {"a": 9.816, "b": 9.466, "c": 5.238, "beta": 99.63}, "sites": [["Mg", "4e", 0, 0.2242, 0.25], ["Cd", "4e", 0, 0.5948, 0.25], ["Ge", "8f", 0.1966, 0.091, 0.7817], ["O", "8f", 0.1125, 0.225, 0.6035], ["O", "8f", 0.1238, 0.3963, 0.1577], ["O", "8f", 0.1446, 0.068, 0.0956]], "relaxed_in": "r²SCAN", "starting_structure": "a calculated one from the Alexandria database"}, "values": {"r²SCAN_gap_without_the_coupling_eV": 2.63, "r²SCAN_gap_with_the_coupling_eV": 2.63, "valence_top_at": "zone-boundary point k = (1, 0, 0)", "conduction_bottom_at": "Γ", "valence_spin_splitting_meV": 0, "valence_spin_splitting_coefficient_α_eV_Å": 0, "conduction_spin_splitting_meV": 0, "conduction_spin_splitting_coefficient_α_eV_Å": 0}, "ground_state": {"method": "r²SCAN", "program": "dft", "energy_above_hull_meV_per_atom": 30, "magnetic_order": "none"}, "notes_on_the_results": {"notes": ["Without the coupling, neither edge is a threefold level that lies clear of the other bands, so no split-off energy is given."]}, "run_times": {"this_property": ["r²SCAN+SOC single point with band energies (20 atoms, 40 k-points, with a search for the band edges over many further k-points): 19 s on 16 vCPUs (Intel Xeon)."]}}